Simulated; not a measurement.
{"series": "dissociative adsorption, as the site changes (reaction: SiH₂Cl₂(g) → SiH₂Cl* + Cl*; crystal: Si; face: (001)-2×1; cover of the other sites: H)", "what_changes": "the site", "about": "These values are gathered from the members' own records, and the series may have further members that aren't given here. A pair of members is compared in the methods that have both. The methods disagree on it if two put it in opposite orders, each by more than any stated margin, and it's otherwise too close to tell if one is within that margin. Signs are counted likewise. A percentage is null where the mean size is within the margin. Agreement between methods doesn't show that they're right.", "quantities": [{"quantity": "the barrier from the lowest earlier minimum on the surface to the saddle, in eV", "methods_and_checks": [{"for": ["at neighbouring atoms of two dimers in one row (bare Si and bare Si)"], "about": "Plane-wave PAW DFT on slabs in the DFT code, with no zero-point terms. A learned potential proposed the structures, r²SCAN+rVV10 converged them, and any other method is a single point on those. This sort of step missed our check against measurements. Against 3 measured activation energies of hydrides' and HCl's sticking on Si(001) and Ge(001), with zero-point terms added and the lowest of our mechanisms for each, r²SCAN+rVV10 was off by 0.33 eV on average (98% of their mean size), and too low in each. On the same structures the error was 0.26 eV (77%) in HSE06-D3(BJ), 0.21 eV (62%) in rev-vdW-DF2, 0.19 eV (57%) in RPBE. An apparent activation energy of sticking is only a rough measure of the saddle's energy from the gas. RPBE has no dispersion term, so can put a state that dispersion binds, as it does a large adsorbed molecule, far too high. The methods' agreement is therefore also counted without it."}, {"for": ["at the two atoms of one dimer (bare Si and bare Si)"], "about": "Plane-wave PAW DFT on slabs in the DFT code, with no zero-point terms. A learned potential proposed the structures, r²SCAN+rVV10 converged them, and any other method is a single point on those. This sort of step missed our check against measurements. Against 3 measured activation energies of hydrides' and HCl's sticking on Si(001) and Ge(001), with zero-point terms added and the lowest of our mechanisms for each, r²SCAN+rVV10 was off by 0.33 eV on average (98% of their mean size), and too low in each. On the same structures the error was 0.26 eV (77%) in HSE06-D3(BJ), 0.21 eV (62%) in rev-vdW-DF2, 0.19 eV (57%) in RPBE. An apparent activation energy of sticking is only a rough measure of the saddle's energy from the gas. RPBE has no dispersion term, so can put a state that dispersion binds, as it does a large adsorbed molecule, far too high. The methods' agreement is therefore also counted without it. A value “on a cluster” is a hybrid's on the slab, corrected to the named method on a cluster that is cut from it, and so isn't independent of that hybrid's."}], "members": [{"member": "at neighbouring atoms of two dimers in one row (bare Si and bare Si)", "r²SCAN+rVV10": 0.35, "HSE06-D3(BJ)": 0.29, "rev-vdW-DF2": 0.14, "RPBE": 0.25}, {"member": "at the two atoms of one dimer (bare Si and bare Si)", "r²SCAN+rVV10": 0.05, "CCSD(T) on a cluster": 0.12, "HSE06-D3(BJ)": 0.01, "rev-vdW-DF2": 0.08, "RPBE": 0.07, "ωB97M-V on a cluster": 0.1}], "agreement": {"margin": 0.03, "all methods but RPBE and CCSD(T) on a cluster and ωB97M-V on a cluster": {"on_each_member's_sign": {"agree": 1, "disagree": 0, "too_close_to_tell": 1}, "on_each_pair's_order": {"agree": 1, "disagree": 0}}, "all methods": {"on_each_member's_sign": {"agree": 1, "disagree": 0, "too_close_to_tell": 1}, "on_each_pair's_order": {"agree": 1, "disagree": 0}}, "HSE06-D3(BJ) against r²SCAN+rVV10": {"on_each_member's_sign": {"agree": 1, "disagree": 0, "too_close_to_tell": 1}, "on_each_pair's_order": {"agree": 1, "disagree": 0}, "mean_difference": -0.05, "mean_absolute_difference_as_percent_of_the_mean_size": 25.0, "mean_absolute_difference_in_changes_between_members_as_percent_of_their_mean_size": 6.7}, "rev-vdW-DF2 against r²SCAN+rVV10": {"on_each_member's_sign": {"agree": 2, "disagree": 0}, "on_each_pair's_order": {"agree": 1, "disagree": 0}, "mean_difference": -0.09, "mean_absolute_difference_as_percent_of_the_mean_size": 60.0, "mean_absolute_difference_in_changes_between_members_as_percent_of_their_mean_size": 80.0}, "RPBE against r²SCAN+rVV10": {"on_each_member's_sign": {"agree": 2, "disagree": 0}, "on_each_pair's_order": {"agree": 1, "disagree": 0}, "mean_difference": -0.04, "mean_absolute_difference_as_percent_of_the_mean_size": 30.0, "mean_absolute_difference_in_changes_between_members_as_percent_of_their_mean_size": 40.0}}}, {"quantity": "the largest rise on the whole way from the reactants to the products, any desorption included, in eV", "methods_and_checks": [{"for": ["at neighbouring atoms of two dimers in one row (bare Si and bare Si)"], "about": "Plane-wave PAW DFT on slabs in the DFT code, with no zero-point terms. A learned potential proposed the structures, r²SCAN+rVV10 converged them, and any other method is a single point on those. This sort of step missed our check against measurements. Against 3 measured activation energies of hydrides' and HCl's sticking on Si(001) and Ge(001), with zero-point terms added and the lowest of our mechanisms for each, r²SCAN+rVV10 was off by 0.33 eV on average (98% of their mean size), and too low in each. On the same structures the error was 0.26 eV (77%) in HSE06-D3(BJ), 0.21 eV (62%) in rev-vdW-DF2, 0.19 eV (57%) in RPBE. An apparent activation energy of sticking is only a rough measure of the saddle's energy from the gas. RPBE has no dispersion term, so can put a state that dispersion binds, as it does a large adsorbed molecule, far too high. The methods' agreement is therefore also counted without it."}, {"for": ["at the two atoms of one dimer (bare Si and bare Si)"], "about": "Plane-wave PAW DFT on slabs in the DFT code, with no zero-point terms. A learned potential proposed the structures, r²SCAN+rVV10 converged them, and any other method is a single point on those. This sort of step missed our check against measurements. Against 3 measured activation energies of hydrides' and HCl's sticking on Si(001) and Ge(001), with zero-point terms added and the lowest of our mechanisms for each, r²SCAN+rVV10 was off by 0.33 eV on average (98% of their mean size), and too low in each. On the same structures the error was 0.26 eV (77%) in HSE06-D3(BJ), 0.21 eV (62%) in rev-vdW-DF2, 0.19 eV (57%) in RPBE. An apparent activation energy of sticking is only a rough measure of the saddle's energy from the gas. RPBE has no dispersion term, so can put a state that dispersion binds, as it does a large adsorbed molecule, far too high. The methods' agreement is therefore also counted without it. A value “on a cluster” is a hybrid's on the slab, corrected to the named method on a cluster that is cut from it, and so isn't independent of that hybrid's."}], "members": [{"member": "at neighbouring atoms of two dimers in one row (bare Si and bare Si)", "r²SCAN+rVV10": 0.35, "HSE06-D3(BJ)": 0.29, "rev-vdW-DF2": 0.14, "RPBE": 0.5}, {"member": "at the two atoms of one dimer (bare Si and bare Si)", "r²SCAN+rVV10": 0.05, "CCSD(T) on a cluster": 0.12, "HSE06-D3(BJ)": 0.01, "rev-vdW-DF2": 0.08, "RPBE": 0.19, "ωB97M-V on a cluster": 0.1}], "agreement": {"margin": 0.03, "all methods but RPBE and CCSD(T) on a cluster and ωB97M-V on a cluster": {"on_each_member's_sign": {"agree": 1, "disagree": 0, "too_close_to_tell": 1}, "on_each_pair's_order": {"agree": 1, "disagree": 0}}, "all methods": {"on_each_member's_sign": {"agree": 1, "disagree": 0, "too_close_to_tell": 1}, "on_each_pair's_order": {"agree": 1, "disagree": 0}}, "HSE06-D3(BJ) against r²SCAN+rVV10": {"on_each_member's_sign": {"agree": 1, "disagree": 0, "too_close_to_tell": 1}, "on_each_pair's_order": {"agree": 1, "disagree": 0}, "mean_difference": -0.05, "mean_absolute_difference_as_percent_of_the_mean_size": 25.0, "mean_absolute_difference_in_changes_between_members_as_percent_of_their_mean_size": 6.7}, "rev-vdW-DF2 against r²SCAN+rVV10": {"on_each_member's_sign": {"agree": 2, "disagree": 0}, "on_each_pair's_order": {"agree": 1, "disagree": 0}, "mean_difference": -0.09, "mean_absolute_difference_as_percent_of_the_mean_size": 60.0, "mean_absolute_difference_in_changes_between_members_as_percent_of_their_mean_size": 80.0}, "RPBE against r²SCAN+rVV10": {"on_each_member's_sign": {"agree": 2, "disagree": 0}, "on_each_pair's_order": {"agree": 1, "disagree": 0}, "mean_difference": 0.145, "mean_absolute_difference_as_percent_of_the_mean_size": 72.5, "mean_absolute_difference_in_changes_between_members_as_percent_of_their_mean_size": 3.3}}}, {"quantity": "the saddle's energy from the gas, in eV", "methods_and_checks": [{"for": ["at neighbouring atoms of two dimers in one row (bare Si and bare Si)"], "about": "Plane-wave PAW DFT on slabs in the DFT code, with no zero-point terms. A learned potential proposed the structures, r²SCAN+rVV10 converged them, and any other method is a single point on those. This sort of step missed our check against measurements. Against 3 measured activation energies of hydrides' and HCl's sticking on Si(001) and Ge(001), with zero-point terms added and the lowest of our mechanisms for each, r²SCAN+rVV10 was off by 0.33 eV on average (98% of their mean size), and too low in each. On the same structures the error was 0.26 eV (77%) in HSE06-D3(BJ), 0.21 eV (62%) in rev-vdW-DF2, 0.19 eV (57%) in RPBE. An apparent activation energy of sticking is only a rough measure of the saddle's energy from the gas. RPBE has no dispersion term, so can put a state that dispersion binds, as it does a large adsorbed molecule, far too high. The methods' agreement is therefore also counted without it."}, {"for": ["at the two atoms of one dimer (bare Si and bare Si)"], "about": "Plane-wave PAW DFT on slabs in the DFT code, with no zero-point terms. A learned potential proposed the structures, r²SCAN+rVV10 converged them, and any other method is a single point on those. This sort of step missed our check against measurements. Against 3 measured activation energies of hydrides' and HCl's sticking on Si(001) and Ge(001), with zero-point terms added and the lowest of our mechanisms for each, r²SCAN+rVV10 was off by 0.33 eV on average (98% of their mean size), and too low in each. On the same structures the error was 0.26 eV (77%) in HSE06-D3(BJ), 0.21 eV (62%) in rev-vdW-DF2, 0.19 eV (57%) in RPBE. An apparent activation energy of sticking is only a rough measure of the saddle's energy from the gas. RPBE has no dispersion term, so can put a state that dispersion binds, as it does a large adsorbed molecule, far too high. The methods' agreement is therefore also counted without it. A value “on a cluster” is a hybrid's on the slab, corrected to the named method on a cluster that is cut from it, and so isn't independent of that hybrid's."}], "members": [{"member": "at neighbouring atoms of two dimers in one row (bare Si and bare Si)", "r²SCAN+rVV10": -0.02, "HSE06-D3(BJ)": -0.26, "rev-vdW-DF2": -0.25, "RPBE": 0.5}, {"member": "at the two atoms of one dimer (bare Si and bare Si)", "r²SCAN+rVV10": -0.34, "CCSD(T) on a cluster": -0.27, "HSE06-D3(BJ)": -0.52, "rev-vdW-DF2": -0.32, "RPBE": 0.19, "ωB97M-V on a cluster": -0.43}], "agreement": {"margin": 0.03, "all methods but RPBE and CCSD(T) on a cluster and ωB97M-V on a cluster": {"on_each_member's_sign": {"agree": 1, "disagree": 0, "too_close_to_tell": 1}, "on_each_pair's_order": {"agree": 1, "disagree": 0}}, "all methods": {"on_each_member's_sign": {"agree": 0, "disagree": 2}, "on_each_pair's_order": {"agree": 1, "disagree": 0}}, "HSE06-D3(BJ) against r²SCAN+rVV10": {"on_each_member's_sign": {"agree": 1, "disagree": 0, "too_close_to_tell": 1}, "on_each_pair's_order": {"agree": 1, "disagree": 0}, "mean_difference": -0.21, "mean_absolute_difference_as_percent_of_the_mean_size": 116.7, "mean_absolute_difference_in_changes_between_members_as_percent_of_their_mean_size": 18.8}, "rev-vdW-DF2 against r²SCAN+rVV10": {"on_each_member's_sign": {"agree": 1, "disagree": 0, "too_close_to_tell": 1}, "on_each_pair's_order": {"agree": 1, "disagree": 0}, "mean_difference": -0.105, "mean_absolute_difference_as_percent_of_the_mean_size": 69.4, "mean_absolute_difference_in_changes_between_members_as_percent_of_their_mean_size": 78.1}, "RPBE against r²SCAN+rVV10": {"on_each_member's_sign": {"agree": 0, "disagree": 1, "too_close_to_tell": 1}, "on_each_pair's_order": {"agree": 1, "disagree": 0}, "mean_difference": 0.525, "mean_absolute_difference_as_percent_of_the_mean_size": 291.7, "mean_absolute_difference_in_changes_between_members_as_percent_of_their_mean_size": 3.1}}}, {"quantity": "the adsorption energy, in eV", "methods_and_checks": [{"for": ["at neighbouring atoms of two dimers in one row (bare Si and bare Si)"], "about": "Plane-wave PAW DFT on slabs in the DFT code, with no zero-point terms. A learned potential proposed the structures, r²SCAN+rVV10 converged them, and any other method is a single point on those. This sort of step missed our check against measurements. Against 3 measured activation energies of hydrides' and HCl's sticking on Si(001) and Ge(001), with zero-point terms added and the lowest of our mechanisms for each, r²SCAN+rVV10 was off by 0.33 eV on average (98% of their mean size), and too low in each. On the same structures the error was 0.26 eV (77%) in HSE06-D3(BJ), 0.21 eV (62%) in rev-vdW-DF2, 0.19 eV (57%) in RPBE. An apparent activation energy of sticking is only a rough measure of the saddle's energy from the gas. RPBE has no dispersion term, so can put a state that dispersion binds, as it does a large adsorbed molecule, far too high. The methods' agreement is therefore also counted without it."}, {"for": ["at the two atoms of one dimer (bare Si and bare Si)"], "about": "Plane-wave PAW DFT on slabs in the DFT code, with no zero-point terms. A learned potential proposed the structures, r²SCAN+rVV10 converged them, and any other method is a single point on those. This sort of step missed our check against measurements. Against 3 measured activation energies of hydrides' and HCl's sticking on Si(001) and Ge(001), with zero-point terms added and the lowest of our mechanisms for each, r²SCAN+rVV10 was off by 0.33 eV on average (98% of their mean size), and too low in each. On the same structures the error was 0.26 eV (77%) in HSE06-D3(BJ), 0.21 eV (62%) in rev-vdW-DF2, 0.19 eV (57%) in RPBE. An apparent activation energy of sticking is only a rough measure of the saddle's energy from the gas. RPBE has no dispersion term, so can put a state that dispersion binds, as it does a large adsorbed molecule, far too high. The methods' agreement is therefore also counted without it. A value “on a cluster” is a hybrid's on the slab, corrected to the named method on a cluster that is cut from it, and so isn't independent of that hybrid's."}], "members": [{"member": "at neighbouring atoms of two dimers in one row (bare Si and bare Si)", "r²SCAN+rVV10": -0.37, "HSE06-D3(BJ)": -0.54, "rev-vdW-DF2": -0.39, "RPBE": 0.25}, {"member": "at the two atoms of one dimer (bare Si and bare Si)", "r²SCAN+rVV10": -0.39, "CCSD(T) on a cluster": -0.4, "HSE06-D3(BJ)": -0.54, "rev-vdW-DF2": -0.4, "RPBE": 0.12, "ωB97M-V on a cluster": -0.53}], "agreement": {"margin": 0.03, "all methods but RPBE and CCSD(T) on a cluster and ωB97M-V on a cluster": {"on_each_member's_sign": {"agree": 2, "disagree": 0}, "on_each_pair's_order": {"agree": 0, "disagree": 0, "too_close_to_tell": 1}}, "all methods": {"on_each_member's_sign": {"agree": 0, "disagree": 2}, "on_each_pair's_order": {"agree": 0, "disagree": 0, "too_close_to_tell": 1}}, "HSE06-D3(BJ) against r²SCAN+rVV10": {"on_each_member's_sign": {"agree": 2, "disagree": 0}, "on_each_pair's_order": {"agree": 0, "disagree": 0, "too_close_to_tell": 1}, "mean_difference": -0.16, "mean_absolute_difference_as_percent_of_the_mean_size": 42.1, "mean_absolute_difference_in_changes_between_members_as_percent_of_their_mean_size": null}, "rev-vdW-DF2 against r²SCAN+rVV10": {"on_each_member's_sign": {"agree": 2, "disagree": 0}, "on_each_pair's_order": {"agree": 0, "disagree": 0, "too_close_to_tell": 1}, "mean_difference": -0.015, "mean_absolute_difference_as_percent_of_the_mean_size": 3.9, "mean_absolute_difference_in_changes_between_members_as_percent_of_their_mean_size": null}, "RPBE against r²SCAN+rVV10": {"on_each_member's_sign": {"agree": 0, "disagree": 2}, "on_each_pair's_order": {"agree": 0, "disagree": 0, "too_close_to_tell": 1}, "mean_difference": 0.565, "mean_absolute_difference_as_percent_of_the_mean_size": 148.7, "mean_absolute_difference_in_changes_between_members_as_percent_of_their_mean_size": null}}}, {"quantity": "the reaction energy, in eV", "methods_and_checks": [{"for": ["at neighbouring atoms of two dimers in one row (bare Si and bare Si)"], "about": "Plane-wave PAW DFT on slabs in the DFT code, with no zero-point terms. A learned potential proposed the structures, r²SCAN+rVV10 converged them, and any other method is a single point on those. This sort of step missed our check against measurements. Against 3 measured activation energies of hydrides' and HCl's sticking on Si(001) and Ge(001), with zero-point terms added and the lowest of our mechanisms for each, r²SCAN+rVV10 was off by 0.33 eV on average (98% of their mean size), and too low in each. On the same structures the error was 0.26 eV (77%) in HSE06-D3(BJ), 0.21 eV (62%) in rev-vdW-DF2, 0.19 eV (57%) in RPBE. An apparent activation energy of sticking is only a rough measure of the saddle's energy from the gas. RPBE has no dispersion term, so can put a state that dispersion binds, as it does a large adsorbed molecule, far too high. The methods' agreement is therefore also counted without it."}, {"for": ["at the two atoms of one dimer (bare Si and bare Si)"], "about": "Plane-wave PAW DFT on slabs in the DFT code, with no zero-point terms. A learned potential proposed the structures, r²SCAN+rVV10 converged them, and any other method is a single point on those. This sort of step missed our check against measurements. Against 3 measured activation energies of hydrides' and HCl's sticking on Si(001) and Ge(001), with zero-point terms added and the lowest of our mechanisms for each, r²SCAN+rVV10 was off by 0.33 eV on average (98% of their mean size), and too low in each. On the same structures the error was 0.26 eV (77%) in HSE06-D3(BJ), 0.21 eV (62%) in rev-vdW-DF2, 0.19 eV (57%) in RPBE. An apparent activation energy of sticking is only a rough measure of the saddle's energy from the gas. RPBE has no dispersion term, so can put a state that dispersion binds, as it does a large adsorbed molecule, far too high. The methods' agreement is therefore also counted without it. A value “on a cluster” is a hybrid's on the slab, corrected to the named method on a cluster that is cut from it, and so isn't independent of that hybrid's."}], "members": [{"member": "at neighbouring atoms of two dimers in one row (bare Si and bare Si)", "r²SCAN+rVV10": -2.52, "HSE06-D3(BJ)": -2.74, "rev-vdW-DF2": -2.54, "RPBE": -1.81}, {"member": "at the two atoms of one dimer (bare Si and bare Si)", "r²SCAN+rVV10": -2.42, "CCSD(T) on a cluster": -2.43, "HSE06-D3(BJ)": -2.59, "rev-vdW-DF2": -2.25, "RPBE": -1.67, "ωB97M-V on a cluster": -2.5}], "agreement": {"margin": 0.03, "all methods but RPBE and CCSD(T) on a cluster and ωB97M-V on a cluster": {"on_each_member's_sign": {"agree": 2, "disagree": 0}, "on_each_pair's_order": {"agree": 1, "disagree": 0}}, "all methods": {"on_each_member's_sign": {"agree": 2, "disagree": 0}, "on_each_pair's_order": {"agree": 1, "disagree": 0}}, "HSE06-D3(BJ) against r²SCAN+rVV10": {"on_each_member's_sign": {"agree": 2, "disagree": 0}, "on_each_pair's_order": {"agree": 1, "disagree": 0}, "mean_difference": -0.195, "mean_absolute_difference_as_percent_of_the_mean_size": 7.9, "mean_absolute_difference_in_changes_between_members_as_percent_of_their_mean_size": 50.0}, "rev-vdW-DF2 against r²SCAN+rVV10": {"on_each_member's_sign": {"agree": 2, "disagree": 0}, "on_each_pair's_order": {"agree": 1, "disagree": 0}, "mean_difference": 0.075, "mean_absolute_difference_as_percent_of_the_mean_size": 3.8, "mean_absolute_difference_in_changes_between_members_as_percent_of_their_mean_size": 190.0}, "RPBE against r²SCAN+rVV10": {"on_each_member's_sign": {"agree": 2, "disagree": 0}, "on_each_pair's_order": {"agree": 1, "disagree": 0}, "mean_difference": 0.73, "mean_absolute_difference_as_percent_of_the_mean_size": 29.6, "mean_absolute_difference_in_changes_between_members_as_percent_of_their_mean_size": 40.0}}}]}